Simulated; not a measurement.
{"series": "Ru adatoms on Pt(111), under strain", "what_changes": "the biaxial strain", "about": "These values are gathered from the members' own records, and the series may have further members that aren't given here. A pair of members is compared in the methods that have both. The methods disagree on it if two put it in opposite orders, each by more than any stated margin, and it's otherwise too close to tell if one is within that margin. Signs are counted likewise. A percentage is null where the mean size is within the margin. Agreement between methods doesn't show that they're right.", "quantities": [{"quantity": "barrier for hopping, in the easiest direction, in eV", "methods_and_checks": [{"for": ["3% of biaxial compression", "1.5% of biaxial compression", "1.5% of biaxial tension", "3% of biaxial tension"], "about": "Plane-wave PAW in the DFT code. Sites and paths were searched on a learned potential that was corrected to each member's first method, and were converged in every semilocal one, while any hybrid's values are single points. A barrier for hopping is the highest saddle on the lowest route that was found from the adatom's lowest site to a copy of it, less that site's energy. On flat faces, mostly of metals, r²SCAN+rVV10's barriers have a median error of 26% against 87 measurements, which misses our mark of 20%. No strained, capped, alloyed or partly covered metal was among them."}, {"for": ["no strain"], "about": "Plane-wave PAW in the DFT code. Sites and paths were searched on a learned potential that was corrected to each member's first method, and were converged in every semilocal one, while any hybrid's values are single points. A barrier for hopping is the highest saddle on the lowest route that was found from the adatom's lowest site to a copy of it, less that site's energy. On flat faces, mostly of metals, r²SCAN+rVV10's barriers have a median error of 26% against 87 measurements, which misses our mark of 20%."}], "members": [{"member": "3% of biaxial compression", "note": "Its own record lists a doubt.", "r²SCAN+rVV10": 0.143, "PBEsol": 0.171, "RPBE": 0.154}, {"member": "1.5% of biaxial compression", "note": "Its own record lists a doubt.", "r²SCAN+rVV10": 0.201, "PBEsol": 0.222, "RPBE": 0.2}, {"member": "no strain", "note": "Its own record lists a doubt.", "r²SCAN+rVV10": 0.251, "PBEsol": 0.269, "RPBE": 0.246}, {"member": "1.5% of biaxial tension", "note": "Its own record lists a doubt.", "PBEsol": 0.375, "r²SCAN+rVV10": 0.335, "RPBE": 0.336}, {"member": "3% of biaxial tension", "note": "Its own record lists a doubt.", "PBEsol": 0.515, "r²SCAN+rVV10": 0.442, "RPBE": 0.443}], "agreement": {"margin": 0.02, "all methods": {"on_each_member's_sign": {"agree": 5, "disagree": 0}, "on_each_pair's_order": {"agree": 10, "disagree": 0}}, "PBEsol against r²SCAN+rVV10": {"on_each_member's_sign": {"agree": 5, "disagree": 0}, "on_each_pair's_order": {"agree": 10, "disagree": 0}, "mean_difference": 0.036, "mean_absolute_difference_as_percent_of_the_mean_size": 13.1, "mean_absolute_difference_in_changes_between_members_as_percent_of_their_mean_size": 17.6}, "RPBE against r²SCAN+rVV10": {"on_each_member's_sign": {"agree": 5, "disagree": 0}, "on_each_pair's_order": {"agree": 10, "disagree": 0}, "mean_difference": 0.0014, "mean_absolute_difference_as_percent_of_the_mean_size": 1.4, "mean_absolute_difference_in_changes_between_members_as_percent_of_their_mean_size": 4.6}}}, {"quantity": "adsorption energy, in eV", "methods_and_checks": ["Plane-wave PAW in the DFT code. Sites and paths were searched on a learned potential that was corrected to each member's first method, and were converged in every semilocal one, while any hybrid's values are single points. An adsorption energy is from the clean slab and the free atom, and is negative where the atom binds. Against 26 measured adsorption energies of metal atoms, nearly all on metals, r²SCAN+rVV10's median error is 26% (0.53 eV; always guessing the measured median gives 15%), and it binds too strongly in 21. That misses our mark of 10%."], "members": [{"member": "3% of biaxial compression", "note": "Its own record lists a doubt.", "r²SCAN+rVV10": -4.562, "PBEsol": -5.012, "RPBE": -3.808}, {"member": "1.5% of biaxial compression", "note": "Its own record lists a doubt.", "r²SCAN+rVV10": -4.656, "PBEsol": -5.104, "RPBE": -3.907}, {"member": "no strain", "note": "Its own record lists a doubt.", "r²SCAN+rVV10": -4.816, "PBEsol": -5.271, "RPBE": -4.066}, {"member": "1.5% of biaxial tension", "note": "Its own record lists a doubt.", "PBEsol": -5.542, "r²SCAN+rVV10": -4.966, "RPBE": -4.292}, {"member": "3% of biaxial tension", "note": "Its own record lists a doubt.", "PBEsol": -5.851, "r²SCAN+rVV10": -5.197, "RPBE": -4.528}], "agreement": {"margin": 0.02, "all methods": {"on_each_member's_sign": {"agree": 5, "disagree": 0}, "on_each_pair's_order": {"agree": 10, "disagree": 0}}, "PBEsol against r²SCAN+rVV10": {"on_each_member's_sign": {"agree": 5, "disagree": 0}, "on_each_pair's_order": {"agree": 10, "disagree": 0}, "mean_difference": -0.517, "mean_absolute_difference_as_percent_of_the_mean_size": 10.7, "mean_absolute_difference_in_changes_between_members_as_percent_of_their_mean_size": 34.1}, "RPBE against r²SCAN+rVV10": {"on_each_member's_sign": {"agree": 5, "disagree": 0}, "on_each_pair's_order": {"agree": 10, "disagree": 0}, "mean_difference": 0.719, "mean_absolute_difference_as_percent_of_the_mean_size": 14.9, "mean_absolute_difference_in_changes_between_members_as_percent_of_their_mean_size": 15.6}}}]}